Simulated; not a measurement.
{"formula": "KCo2CrCl8", "space_group": "R-3", "property": "a calculation that gave no result", "of": {"calculation": "magnetocrystalline anisotropy", "settings": {"functional": "r2SCAN", "self-consistent": false}}, "method": {"name": "magnetocrystalline anisotropy, for the crystal as relaxed in r²SCAN+U+rVV10 (U = 2.3 eV on Co and 1 eV on Cr)", "program": "dft"}, "notes": ["The remaining notes are on the crystal's structure and ground state.", "In our tests on five chlorides and bromides, the gap in r²SCAN with a U was up to 1.5 eV too narrow.", "r²SCAN+U+rVV10 can choose the wrong magnetic order, or give one to a crystal that really has none."], "caution": "The crystal's structure or ground state is in some doubt; see the notes after the results.", "structure": {"cell": {"a": 6.093, "c": 26.358}, "sites": [["K", "3a", 0, 0, 0], ["Co", "6c", 0, 0, 0.2426], ["Cr", "3b", 0, 0, 0.5], ["Cl", "6c", 0, 0, 0.3261], ["Cl", "18f", 0.0264, 0.327, 0.5519]], "relaxed_in": "r²SCAN+U+rVV10 (U = 2.3 eV on Co and 1 eV on Cr)", "starting_structure": "a calculated one from the Alexandria database"}, "ground_state": {"method": "r²SCAN+U+rVV10", "program": "dft", "energy_above_hull_meV_per_atom": 79, "magnetic_order": "ferrimagnetic", "kind_of_order_is_decided_in_this_method": false}, "notes_on_the_results": {"notes": ["The anisotropy is not settled, since the spins' response to spin–orbit coupling comes out unstable. An unstable response may be the method's fault, or the calculated collinear order may be no minimum.", "The remaining notes are on the crystal's structure and ground state.", "The magnetic order is undecided, since the lowest states are too close to rank with confidence."]}, "run_times": {"this_calculation": ["r²SCAN single point with force-theorem magnetic anisotropy, stopped by an error, 3 runs (12 atoms, 32 k-points, spin-polarised): 14 to 32 s each on 16 vCPUs, summing to 75 s."]}}